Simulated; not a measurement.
{"molecule": "PCl2(NHtBu)", "what": "The cross section and rate for the ionisation of (tert-butylamino)dichlorophosphine by electrons, with its polarisability, in the gas", "formula": "C4H10Cl2NP", "ligands": {"NHtBu": "tert-butylamido"}, "about": "Each species is calculated as one molecule in vacuum, in its lowest form found. Molecules are chosen to fill series, and some have never been made.", "series": ["The ions of MCl2(NHtBu), in the gas", "The ions of P(NHtBu)X2, in the gas", "The ions of PCl2X, in the gas"], "method": {"structure": "The lowest form found of the neutral, a singlet, from starts that the learned potential OrbMol-v2 proposed. It was relaxed in ωB97X-D3(BJ), in PySCF.", "cross_section": "The binary-encounter-Bethe (BEB) model of Kim and Rudd (Phys. Rev. A 50, 3954), a formula with no fitted constant, on the binding and kinetic energies of Hartree–Fock orbitals from PySCF 2.15.1. Those are in def2-TZVP. The level with the largest share (77%) of the orbital that ωB97X-D3(BJ)'s ion lacks is moved to ωB97M-V's vertical ionisation energy, as is any that lies above that, and the others keep Hartree–Fock's energies, which are often too deep. The rates depend strongly on those levels, so they're rougher than the peak. It's the total over all the ions that a collision gives, but leaves out excitation followed by autoionisation. Orbitals of like energies are listed together. Atoms beyond Ne have that basis uncontracted, and SBKJC core potentials, after Huo and Kim (Chem. Phys. Lett. 319, 576). Ionisation from those cores is left out.", "on_G₀W₀'s_levels": "The same sum, on ωB97X-D3(BJ)'s orbitals in that basis, with their binding energies from PySCF's G₀W₀ (density-fitted, by analytic continuation), and with no level moved. Each estimates a band of the photoelectron spectrum, without spin–orbit coupling, though beyond about 20 eV a real band often breaks up into satellites. Levels that DFT puts deeper than 40 eV only keep DFT's energies, and are marked so. A level's make-up is Löwdin's, in the free atoms' orbitals.", "dipole_and_polarisability": "ωB97M-V without its VV10 term, in PySCF, with all electrons in x2c-TZVPPall and diffuse functions. The polarisability is the electronic part alone, from the dipole in small static fields."}, "checks_against_measurements": ["On 13 measured peak cross sections of main-group molecules (etchants, CO2 and halides of Si, Ga, Ge and Sn), BEB on Hartree–Fock's levels is off by a mean of 1.54 Å² (20.6%), and it misses the limits that were set beforehand (20% in values, 50% in their differences, and 85% of those with the right sign). Its mean signed error is -9.8%, and its largest is 3.71 Å². Its differences between related molecules are 38% off, and 10 of the 11 that are clearly not zero have the right sign. On those 13, BEB on G₀W₀'s levels is off by 22.7%, and misses the limits too. On 7 more (alcohols, oxides of nitrogen and C2H2), which are too few to judge, the two are off by 12.5% and 20.6%, or 16.1% and 19.5% with a rough value for SiMe4.", "The rates, and the cross sections away from the peak, aren't checked.", "On 240 measured photoelectron bands up to 20 eV, of 50 small closed-shell molecules with no metal (matched in order), G₀W₀ is off by a mean of 0.24 eV (1.6%) and at most 1.0 eV, which passes the limit of 3% that was set beforehand. On 58 measured first bands of closed shells, many with heavy atoms, G₀W₀ is off by a mean of 0.15 eV (1.3%) and at most 0.5 eV, which passes the limit of 3% that was set beforehand. Radicals' aren't checked.", "On 16 measured polarisabilities (of hydrides, halides, three metallocenes and OsO4), ωB97M-V is off by a mean of 0.31 Å³ (3.6%), which passes the limit of 6% that was set beforehand, as do its trends. It had no case like this one, so this counts as unchecked."], "vertical_ionisation_energy_eV": {"ωB97M-V": 9.4, "PBE0-D3(BJ)": 9.17, "r²SCAN-D4": 8.99, "B2GP-PLYP-D3(BJ)": 9.46, "CCSD(T)": 9.47}, "Hartree–Fock_orbitals_[binding_eV,kinetic_eV,electrons]": [[10.1, 25.3, 2, "moved to the ionisation energy"], [11.0, 38.8, 2], [11.9, 25.4, 2], [12.7, 25.4, 2], [12.8, 28.2, 2], [13.3, 33.1, 2], [13.6, 31.5, 2], [14.1, 23.6, 2], [14.5, 29.3, 4], [15.0, 28.6, 2], [15.1, 25.4, 2], [15.6, 25.3, 2], [16.2, 27.2, 2], [17.3, 26.6, 4], [18.3, 29.4, 2], [20.8, 32.5, 2], [22.2, 29.2, 2], [25.9, 34.5, 4], [28.8, 37.1, 2], [29.3, 14.9, 2], [30.7, 17.4, 2], [33.8, 41.2, 2], [306.0, 435.9, 8], [423.9, 601.8, 2]], "BEB_cross_section_Å²": {"10 eV": 0.105, "12 eV": 0.561, "15 eV": 2.3, "20 eV": 7.03, "30 eV": 14.1, "50 eV": 20.0, "70 eV": 21.3, "100 eV": 20.7, "200 eV": 16.3, "500 eV": 9.48, "1000 eV": 5.72}, "its_peak": {"eV": 74, "Å²": 21.3}, "BEB_rate_coefficient_for_Maxwellian_electrons_m³_per_s": {"kT = 2 eV": {"value": 3.9e-16, "with_the_methods'_highest_and_lowest_ionisation_energies": [3.8e-16, 4.6e-16]}, "kT = 3 eV": {"value": 3.5e-15, "with_the_methods'_highest_and_lowest_ionisation_energies": [3.4e-15, 3.8e-15]}, "kT = 5 eV": {"value": 2.5e-14, "with_the_methods'_highest_and_lowest_ionisation_energies": [2.5e-14, 2.6e-14]}, "kT = 10 eV": {"value": 1.4e-13, "with_the_methods'_highest_and_lowest_ionisation_energies": [1.4e-13, 1.4e-13]}}, "on_G₀W₀'s_levels": {"G₀W₀_levels_[binding_eV,kinetic_eV,electrons,make-up]": [[9.6, 29.0, 2, "34% Cl 3p, 25% P 3p"], [10.0, 37.3, 2, "41% N 2p, 33% Cl 3p"], [11.1, 25.6, 2, "97% Cl 3p"], [11.8, 25.5, 2, "87% Cl 3p"], [11.9, 28.5, 2, "73% Cl 3p"], [12.4, 33.6, 2, "61% C 2p, 20% H 1s"], [12.7, 32.7, 2, "58% C 2p, 24% H 1s"], [13.1, 23.6, 2, "58% Cl 3p"], [13.6, 30.0, 4, "46% C 2p, 31% H 1s"], [14.1, 29.4, 2, "56% C 2p, 36% H 1s"], [14.2, 26.3, 2, "42% C 2p, 24% H 1s"], [14.5, 24.6, 2, "36% Cl 3p, 24% C 2p"], [15.2, 27.6, 2, "51% C 2p, 24% H 1s"], [16.0, 27.1, 4, "46% C 2p"], [16.8, 30.0, 2, "42% C 2p"], [18.8, 34.5, 2, "31% N 2p, 24% H 1s"], [19.9, 28.4, 2, "25% N 2p, 21% P 3s"], [22.9, 35.2, 4, "46% C 2s, 32% H 1s"], [24.6, 15.0, 2, "88% Cl 3s"], [24.9, 38.0, 2, "35% C 2s"], [26.1, 18.4, 2, "57% Cl 3s"], [28.8, 40.3, 2, "41% N 2s"], [280.1, 435.5, 8, "99% C 1s", "DFT's"], [392.7, 601.3, 2, "100% N 1s", "DFT's"]], "BEB_cross_section_Å²": {"10 eV": 0.0557, "12 eV": 0.732, "15 eV": 3.28, "20 eV": 8.83, "30 eV": 16.7, "50 eV": 23.0, "70 eV": 24.1, "100 eV": 23.2, "200 eV": 18.1, "500 eV": 10.4, "1000 eV": 6.27}, "its_peak": {"eV": 71, "Å²": 24.1}, "BEB_rate_coefficient_for_Maxwellian_electrons_m³_per_s": {"kT = 2 eV": 5.2e-16, "kT = 3 eV": 4.5e-15, "kT = 5 eV": 3.1e-14, "kT = 10 eV": 1.7e-13}, "agreement": "Its first level, at 9.63 eV, is 2% above ωB97M-V's vertical ionisation energy. Its peak is 13% above that on Hartree–Fock's levels, and its rate at kT = 3 eV is 30% above theirs."}, "in_ωB97M-V": {"dipole_moment_D": 3.43, "mean_polarisability_Å³": 16.9}, "atoms_in_ωB97X-D3(BJ)_Å": "P 0.000 0.000 0.000; Cl -1.932 0.384 0.585; Cl -0.449 -1.150 -1.700; C 2.760 1.109 -0.317; C 1.691 1.925 -1.049; C 1.810 1.711 -2.565; C 1.844 3.411 -0.708; N 0.345 1.509 -0.591; H 2.709 0.040 -0.580; H 3.757 1.475 -0.603; H 2.654 1.203 0.774; H 2.795 2.046 -2.927; H 1.037 2.286 -3.100; H 1.683 0.649 -2.821; H 2.817 3.791 -1.057; H 1.771 3.568 0.379; H 1.054 4.006 -1.195; H -0.410 1.998 -1.056", "run_times": ["ωB97X-D3(BJ) relaxations of a neutral species, with its vibrations, and its single points in four functionals and with spin–orbit coupling, and its ions at that structure, its Hartree–Fock orbitals and its dipole in small fields, in PySCF (18 atoms): 860 s on 8 vCPUs (Intel Xeon).", "ωB97X-D3(BJ) single points of a neutral and its cation, with the neutral's Hartree–Fock orbitals and G0W0 levels, in PySCF (18 atoms): 193 s on 8 vCPUs (AMD EPYC)."]}